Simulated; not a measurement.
{"formula": "Na2UO4", "space_group": "Pbam", "property": "vacancy", "of": {"defect": "Na vacancy", "charge": 0}, "method": {"name": "r²SCAN supercell, relaxed in a fixed cell", "program": "dft", "known_error": "In 25 pure metals the vacancy's energy was 0.3 eV from the measured one on average and up to 1.1 eV off, and five vacancies other than O's in compounds with a gap were 0.2 to 1.1 eV too low; no alloy or metallic compound was checked, and of magnetic compounds only two oxides, whose O vacancies were 0.3 and 0.9 eV too high."}, "notes": ["It is in a supercell of 84 atoms that repeats every 11.2 Å.", "In the compound the chemical potential of Na is at most its element's, and wherever it is lower, the vacancy costs less by as much.", "Only the neutral defect was calculated, though in a crystal with a gap a charged one may cost less.", "The values leave out spin–orbit coupling.", "The remaining notes are on the crystal's structure and ground state.", "Where empty 5f levels set the gap, that in r²SCAN can be far narrower than a hybrid functional's, and we haven't tested it against measurement.", "With spin–orbit coupling a gap in r²SCAN is usually too narrow, so it needn't be nearer the real one than the gap without."], "caution": "Some of these results are doubtful; see the notes after them.", "values": {"formation_energy_with_its_atom_put_in_its_element_eV": 4.47, "the_same_with_no_atom_moved_eV": 4.88, "element_as": "bcc Na (space group Im-3m)", "change_of_net_moment_muB": null}, "structure": {"cell": {"a": 5.686, "b": 9.694, "c": 3.51}, "sites": [["Na", "4g", 0.0582, 0.3158, 0], ["U", "2b", 0, 0, 0.5], ["O", "4g", 0.211, 0.0543, 0], ["O", "4h", 0.1459, 0.8216, 0.5]], "relaxed_in": "r²SCAN", "starting_structure": "a calculated one from the Materials Project"}, "ground_state": {"method": "r²SCAN", "program": "dft", "energy_above_hull_meV_per_atom": 0, "magnetic_order": "none"}, "notes_on_the_results": {"notes": ["Those differ slightly, which adds to the error of any difference between the runs, and can by itself fail a check.", "Relaxing moves the nearest atoms: 7 O by 0.10 Å outwards on average.", "It has no moment in this cell, where both spins share an odd number of electrons equally, though a lone vacancy would have at least one unpaired. The crystal's gap in r²SCAN is 2.13 eV, and the vacancy leaves 1.0 holes in the valence band or near it. Electrons or holes crowd the band of so small a cell, and an estimate of that, 0.07 eV, has been taken off the energy.", "Many real oxides, nitrides and halides trap a hole on one or two anions beside a cation's vacancy, and a functional without exact exchange tends to spread it. So such a vacancy's empty levels may lie much deeper in the gap, and nothing here shows that it is a shallow acceptor.", "A learned potential (PET-OMat) gave DFT its first guess, and found no other low minimum by pushing the atoms around this vacancy."]}, "run_times": {"this_property": ["The learned potential PET-OMat, relaxations of a supercell with a vacancy (83 atoms, 1 defect position): 2.4 min on 16 vCPUs (AMD EPYC).", "r²SCAN relaxation in a fixed cell, 2 runs (4 k-points, 4 steps): 20 s (84 atoms) and 33 s (83 atoms) on 16 vCPUs (Intel Xeon).", "r²SCAN single point, 5 runs (83 atoms, spin-polarised): from 2.8 min (4 k-points) to 18 min (16 k-points) on 16 vCPUs (Intel Xeon), summing to 44 min.", "r²SCAN relaxation in a fixed cell (83 atoms, 4 k-points, spin-polarised, 2 steps): 4.5 min on 16 vCPUs (Intel Xeon).", "r²SCAN single point, 2 runs (14 atoms): 7 s (24 k-points) and 11 s (96 k-points) on 4 vCPUs (AMD EPYC).", "Together these used 14 vCPU-hours.", "Its runs, timed or not, include those on the perfect crystal, but not any shared ones behind its element's energy."]}}